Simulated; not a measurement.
{"formula": "Rh2ZnSi", "space_group": "P4/mmm", "property": "orbital make-up of the electronic states", "method": {"name": "r²SCAN, with Löwdin's projections of the states", "program": "our DFT code", "known_error": "In our tests on 61 crystals, our DFT code and VASP agreed within 0.05 eV on a centre and 1 point on a share nine times in ten, but another choice of orbitals often changes a share by 10 to 60% of itself, and typically moves a centre by 0.1 eV, or by 0.3 for an early metal's d and 0.7 for a metal's p."}, "notes": ["Our DFT code projects the states on free atoms' orbitals, made orthogonal by Löwdin's method, and our own script averages over energy, so counts and shares are approximate.", "A shell's centre is the mean energy of the middle 80% of its filled states, over all its element's atoms, and its marks are the means around their 10% and 90% points. Its count includes its share of the bonds, so a formally empty shell has one too.", "In our tests against measurement (in arXiv:1505.05245 and arXiv:2007.11150), r²SCAN put the d states of Zn and Cd 1.6 to 3.2 eV too high.", "Energies are from the Fermi level, and states are counted down to −12 eV, or −17 for Zn 3d and Si 3p. A shell may have gaps between its marks, so its centre is a mean and needn't be a level. Weight in a distant band can pull a mark far out, and the centre too.", "Densities of states are of both spins, and are converged to about 5%, except beside narrow peaks and in dips. Those at the Fermi level are averaged over about 0.1 eV, so beside a steep edge they take in its tail.", "The rest of the states lies in shells that aren't named, such as most elements' outer s, or in no orbital, as between the atoms. Most metals' empty p shells aren't projected on, so their neighbours' counts and shares take in part of that weight."], "caution": "The crystal's structure or ground state is in some doubt; see the notes after the results.", "structure": {"cell": {"a": 2.865, "c": 6.322}, "sites": [["Rh", "2g", 0, 0, 0.276], ["Zn", "1c", 0.5, 0.5, 0], ["Si", "1d", 0.5, 0.5, 0.5]], "relaxed_in": "r²SCAN", "starting_structure": "a calculated one from the Open Quantum Materials Database"}, "values": {"filled_shells": {"Rh 4d": {"electrons_per_atom": 8.6, "centre_eV": -3.33, "lower_mark_eV": -6.4, "upper_mark_eV": -1.4}, "Zn 3d": {"electrons_per_atom": 10.0, "centre_eV": -7.54, "lower_mark_eV": -7.9, "upper_mark_eV": -6.7}, "Si 3p": {"electrons_per_atom": 2.7, "centre_eV": -5.5, "lower_mark_eV": -9.0, "upper_mark_eV": -1.9}}, "states_at_the_fermi_level_per_eV_per_atom": 0.33, "mean_states_per_eV_per_atom_in_ranges_from_the_fermi_level": {"−1.5 to 0 eV": 0.39, "−0.3 to 0 eV": 0.35, "0 to 0.3 eV": 0.32, "0 to 1.5 eV": 0.37}, "shares_at_the_fermi_level_percent": {"Rh 4d": 62, "Si 3p": 15, "Zn 3d": 1, "the rest": 22}, "states_at_the_fermi_level_per_eV_per_atom_of_its_element": {"Rh 4d": 0.41, "Zn 3d": 0.009, "Si 3p": 0.19}}, "ground_state": {"method": "r²SCAN", "program": "our DFT code", "energy_above_hull_meV_per_atom": 15, "magnetic_order": "none"}, "notes_on_the_results": {"notes": ["Within 1.5 eV of the Fermi level the density of states, per eV and atom and averaged over about 0.1 eV, is highest (1.19) at the lower end of that range. Within 1.5 eV of the Fermi level it is lowest (0.20) at −0.50 eV.", "The remaining notes are on the crystal's structure and ground state.", "Learned potentials relaxed some other structures of this formula and put them higher, and DFT didn't calculate them, so one may still be lower."]}, "run_times": {"this_property": ["Our DFT code, r²SCAN single point with density of states (4 atoms, 864 k-points, 5,819-point k-mesh for the density of states): 18 s on 4 vCPUs (AMD EPYC)."]}}